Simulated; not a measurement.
{"material": "amorphous SiO₂/largely crystalline HfO₂ with an oxide layer of 50% Ge and 50% Li, at 3.6×10¹⁴ cations/cm²", "family": "thinner and thicker dipole layers between amorphous silica and largely crystalline hafnia", "design": {"dopant": "Li", "codopant": "Ge", "share": 50, "cations": 4}, "added_cations_1e14_per_cm2": {"Ge": 1.81, "Li": 1.81}, "method": "Learned potentials made this structure. NEP89 quenched the two films, and PET-MAD relaxed them, and then, with every mass set to 25 u, melted the middle of the stack at 5000 K, held it at 3200 K for 4.5 ps, cooled it to 1400 K in 9 ps and then to 100 K, and relaxed it. r²SCAN at 500 eV (PAW, Γ point, dipole correction) then relaxed it for up to 12 steps, towards 0.12 eV/Å. Atoms tagged 0 stayed where the potentials put them, and those tagged 2 moved as one body. The undoped stacks' and crystalline oxides' values were calculated beforehand in the DFT code, with the same PAW files. A threshold shift is the vacuum step of a blank, which is the same stack with a layer of HfO₂, less this stack's. The blank's layer has as many cations as this one. What HSE06 adds to the blank is taken from a blank with eight. No cell was tested for whether bonds still join the silica to the hafnia.", "check_against_measurements": "At this dose the method failed its check. With La, Al and Y, mean shifts from the blank were 0.165 V off, where predicting no shift gives 0.166, though the three came out in the measured order. From the stack with no layer, which wasn't the check's zero, they were 0.05 V off. The measured values were interpolated or scaled from other doses, and the other elements and quantities are unchecked at this one. No measured shift was compared for Ge. No measured shift was compared for Li.", "limits": "There is no silicon channel, gate metal or fixed charge, and the layer was put at the interface by hand. The potentials have no explicit long-range electrostatics. PET-MAD's energies favour large dipoles more than r²SCAN's do, so it probably exaggerates differences between layers. The slab's free faces can set its gap. The melt's height is fixed by an assumed volume for each oxide, which the added thickness mostly repeats.", "note": "This is one small glass. Its step scatters from glass to glass by 0.6 to 1.2 V, depending on the layer, so only the mean of many is a prediction. A state's shares are as the DFT code divides it among the atoms, and another division would give other shares.", "zero_of_the_shifts": "The blank only adds HfO₂ to HfO₂, which should shift nothing, yet its vacuum step lies 0.21 ± 0.05 V from that of the stack with no layer, for an unknown cause. So the zero of these shifts is unsure by about that much, and those from the blank were mostly more negative than the measured ones.", "threshold_shift_of_all_cells_V": {"mean": -0.476, "standard_error": 0.076, "cells": 126, "mean_from_the_stack_with_no_layer": -0.257}, "r2SCAN": {"vacuum_step_hafnia_less_silica_eV": -0.603, "slab_gap_eV": 4.336, "highest_filled_state_shares": {"O": 0.92, "Si": 0.04, "Hf": 0.01, "Ge": 0.0, "Li": 0.03}, "lowest_empty_state_shares": {"O": 0.39, "Si": 0.0, "Hf": 0.6, "Ge": 0.0, "Li": 0.0}, "threshold_shift_V": -1.643, "largest_force_left_eV_per_angstrom": 0.271, "dopants": {"Ge": {"effective_coordination_number": 3.98, "oxygen_bond_angstrom": 1.745, "share_of_its_oxygens_on_Si": 0.38, "share_of_its_oxygens_on_Hf": 0.62}, "Li": {"effective_coordination_number": 1.97, "oxygen_bond_angstrom": 1.907, "share_of_its_oxygens_on_Si": 0.5, "share_of_its_oxygens_on_Hf": 0.75}}, "Si_O_Si_bridges": 40, "oxygens_on_one_Si": 16, "O_O_bonds": 0}, "structure_from_the_learned_potentials": {"cell_angstrom": [10.5, 10.5, 27.0], "elements": "O O O O Si Si O Si Si Si Si O O Si O O O O Si O O O Si O O O Si Si O Si Si Si Si O O O O Si O O O Si O Si O O O O Si O O O O O O Si Si O Si O O O O O Si O O O O Si O O Hf O O O O O O O O O O O O O O Hf O Hf O Hf O O Hf O O O O O Hf Hf O Hf O O O O O Hf O Hf Hf Hf O Hf O Hf O Hf O O O O O O Hf Hf Hf O Hf O O O Hf Hf Hf O O O O Hf Hf O O Ge O O Ge O O Li Li", "tags": "111001101011111101001001001001000101011101111011100000110100111010100101112111121122211222112212121121212222222112221212121211122212112121121112111111111", "positions_angstrom": [[0.174, 3.534, 13.563], [2.023, 1.77, 14.756], [5.21, 6.084, 13.333], [1.158, 9.436, 7.095], [10.282, 9.322, 7.901], [8.099, 6.11, 11.637], [6.743, 9.97, 11.962], [3.871, 9.848, 6.409], [1.232, 6.535, 12.253], [7.702, 5.45, 6.361], [3.721, 0.259, 9.283], [6.816, 6.051, 10.615], [1.351, 5.493, 10.992], [1.896, 9.456, 16.912], [9.749, 0.924, 14.173], [9.247, 9.595, 11.738], [6.388, 6.367, 6.161], [0.229, 6.135, 13.416], [8.786, 3.986, 8.754], [4.925, 8.612, 6.239], [10.16, 4.699, 9.14], [4.45, 1.598, 8.731], [5.206, 7.167, 6.922], [1.288, 3.011, 10.014], [5.641, 7.363, 8.487], [8.546, 9.056, 5.321], [10.039, 8.468, 10.897], [4.771, 2.083, 7.217], [7.656, 3.997, 5.626], [1.181, 4.582, 9.687], [1.164, 9.407, 5.483], [3.706, 4.853, 7.817], [9.131, 0.048, 5.724], [4.864, 4.956, 8.991], [3.899, 6.18, 6.882], [7.786, 3.384, 9.842], [9.299, 10.493, 7.354], [7.717, 3.078, 11.418], [9.109, 7.094, 10.798], [8.026, 6.495, 13.19], [9.624, 7.906, 7.441], [1.987, 1.923, 10.965], [4.42, 6.833, 10.825], [8.051, 0.052, 11.13], [4.619, 9.994, 10.407], [0.422, 7.996, 5.075], [2.358, 0.676, 9.997], [0.893, 8.006, 11.632], [5.479, 6.254, 9.745], [3.931, 3.467, 6.986], [6.352, 2.299, 7.085], [4.395, 0.877, 6.174], [0.125, 0.099, 5.018], [2.744, 9.601, 5.224], [7.757, 10.304, 9.615], [8.868, 1.863, 15.175], [9.46, 7.758, 5.805], [3.264, 2.667, 11.636], [7.792, 2.586, 6.432], [8.871, 6.288, 5.585], [8.51, 4.474, 11.923], [6.21, 3.079, 12.002], [2.735, 9.361, 15.542], [8.246, 1.367, 5.442], [5.168, 9.904, 11.917], [8.867, 2.793, 7.643], [4.595, 8.583, 12.747], [2.251, 5.004, 8.516], [7.91, 5.144, 7.966], [4.234, 6.986, 12.43], [3.472, 9.816, 7.997], [10.474, 9.141, 9.48], [1.768, 2.29, 16.712], [2.731, 6.693, 12.852], [1.499, 9.622, 21.98], [8.361, 7.966, 16.228], [0.892, 8.134, 16.89], [8.458, 2.845, 18.317], [5.719, 6.233, 18.266], [6.742, 6.124, 21.982], [2.997, 9.399, 18.148], [0.376, 6.067, 18.168], [1.814, 7.872, 20.163], [9.557, 9.627, 21.93], [9.553, 6.131, 21.937], [10.032, 2.44, 16.227], [0.548, 2.526, 18.392], [5.594, 0.874, 21.551], [4.344, 4.382, 19.97], [8.186, 6.128, 20.46], [5.308, 8.287, 16.099], [4.668, 7.826, 17.936], [4.344, 0.874, 19.965], [7.07, 4.376, 20.167], [9.275, 4.845, 14.108], [7.068, 0.876, 20.166], [3.07, 6.501, 18.272], [4.3, 6.134, 21.928], [8.351, 5.887, 18.322], [6.29, 5.076, 15.84], [5.598, 4.376, 21.554], [4.964, 1.181, 17.943], [7.068, 7.876, 20.169], [6.692, 4.662, 17.729], [1.817, 0.874, 20.163], [9.596, 0.876, 19.976], [9.556, 2.626, 21.931], [6.743, 9.626, 21.982], [1.814, 4.378, 20.157], [2.932, 9.624, 20.446], [4.301, 9.627, 21.92], [9.602, 1.103, 17.894], [4.618, 9.706, 14.842], [0.351, 0.874, 21.557], [9.595, 4.378, 19.977], [5.594, 7.875, 21.555], [4.823, 0.748, 16.005], [0.352, 4.375, 21.558], [1.5, 4.271, 16.677], [0.349, 7.873, 21.561], [0.929, 0.265, 17.089], [1.498, 6.121, 21.981], [8.766, 9.616, 18.235], [1.499, 2.628, 21.974], [4.581, 0.496, 13.004], [3.201, 2.135, 18.049], [4.632, 2.537, 12.983], [2.934, 6.126, 20.449], [8.184, 9.626, 20.459], [4.301, 2.627, 21.919], [10.032, 4.252, 17.797], [6.742, 2.626, 21.978], [8.345, 1.604, 11.636], [6.669, 9.693, 14.611], [8.186, 2.626, 20.457], [9.515, 7.586, 17.8], [2.933, 2.627, 20.444], [5.887, 2.857, 17.921], [5.865, 9.709, 18.125], [9.596, 7.873, 19.976], [4.288, 3.716, 14.463], [1.91, 6.203, 16.776], [7.163, 9.496, 16.51], [4.343, 7.874, 19.967], [8.149, 0.856, 16.294], [4.858, 5.311, 14.902], [8.096, 3.078, 14.496], [3.552, 6.186, 15.634], [0.655, 1.88, 13.663], [1.058, 1.263, 12.085], [9.439, 5.13, 16.036], [6.996, 9.005, 8.753], [7.846, 8.212, 14.011]]}, "structure_after_r2SCAN": {"cell_angstrom": [10.5, 10.5, 27.0], "elements": "O O O O Si Si O Si Si Si Si O O Si O O O O Si O O O Si O O O Si Si O Si Si Si Si O O O O Si O O O Si O Si O O O O Si O O O O O O Si Si O Si O O O O O Si O O O O Si O O Hf O O O O O O O O O O O O O O Hf O Hf O Hf O O Hf O O O O O Hf Hf O Hf O O O O O Hf O Hf Hf Hf O Hf O Hf O Hf O O O O O O Hf Hf Hf O Hf O O O Hf Hf Hf O O O O Hf Hf O O Ge O O Ge O O Li Li", "tags": "111001101011111101001001001001000101011101111011100000110100111010100101112111121122211222112212121121212222222112221212121211122212112121121112111111111", "positions_angstrom": [[0.18, 3.654, 13.54], [2.269, 2.034, 14.581], [5.256, 6.132, 13.149], [1.158, 9.436, 7.095], [10.282, 9.322, 7.901], [8.068, 6.169, 11.647], [6.798, 9.858, 11.892], [3.871, 9.848, 6.409], [1.23, 6.541, 12.261], [7.702, 5.45, 6.361], [3.746, 0.252, 9.277], [6.782, 6.095, 10.632], [1.343, 5.463, 11.021], [2.222, 9.734, 16.862], [9.945, 1.015, 14.192], [9.296, 9.652, 11.721], [6.388, 6.367, 6.161], [0.231, 6.185, 13.448], [8.786, 3.986, 8.754], [4.925, 8.612, 6.239], [10.162, 4.682, 9.16], [4.45, 1.598, 8.731], [5.206, 7.167, 6.922], [1.372, 3.001, 9.935], [5.641, 7.363, 8.487], [8.546, 9.056, 5.321], [10.039, 8.488, 10.886], [4.771, 2.083, 7.217], [7.656, 3.997, 5.626], [1.188, 4.581, 9.687], [1.164, 9.407, 5.483], [3.706, 4.853, 7.817], [9.131, 0.048, 5.724], [4.864, 4.954, 8.995], [3.899, 6.18, 6.882], [7.803, 3.414, 9.881], [9.299, 10.493, 7.354], [7.664, 3.115, 11.461], [9.081, 7.135, 10.793], [8.059, 6.593, 13.194], [9.624, 7.906, 7.441], [2.043, 1.963, 10.953], [4.36, 6.899, 10.749], [8.083, 0.096, 11.134], [4.745, 9.971, 10.312], [0.422, 7.996, 5.075], [2.439, 0.646, 10.086], [0.884, 7.996, 11.615], [5.457, 6.271, 9.738], [3.931, 3.467, 6.986], [6.352, 2.299, 7.085], [4.395, 0.877, 6.174], [0.125, 0.099, 5.018], [2.744, 9.601, 5.224], [7.789, 10.425, 9.608], [9.075, 1.995, 15.158], [9.46, 7.758, 5.805], [3.286, 2.735, 11.654], [7.792, 2.586, 6.432], [8.871, 6.288, 5.585], [8.446, 4.524, 11.976], [6.157, 3.124, 12.061], [3.027, 9.606, 15.475], [8.246, 1.367, 5.442], [5.223, 9.92, 11.861], [8.867, 2.793, 7.643], [4.609, 8.639, 12.694], [2.251, 5.004, 8.516], [7.91, 5.144, 7.966], [4.217, 7.057, 12.359], [3.472, 9.816, 7.997], [10.496, 9.148, 9.474], [2.081, 2.586, 16.592], [2.736, 6.736, 12.839], [1.84, 9.915, 21.916], [8.716, 8.191, 16.152], [1.219, 8.411, 16.85], [8.804, 3.077, 18.283], [6.123, 6.477, 17.984], [7.082, 6.416, 21.918], [3.311, 9.679, 18.091], [0.663, 6.328, 18.027], [2.154, 8.164, 20.099], [9.897, 9.92, 21.866], [9.894, 6.424, 21.873], [10.294, 2.618, 16.129], [0.897, 2.799, 18.274], [5.935, 1.167, 21.487], [4.684, 4.674, 19.906], [8.526, 6.42, 20.396], [5.62, 8.537, 16.048], [5.026, 8.045, 17.892], [4.684, 1.167, 19.9], [7.41, 4.669, 20.103], [9.228, 4.916, 14.12], [7.409, 1.168, 20.102], [3.403, 6.749, 18.201], [4.64, 6.427, 21.864], [8.687, 6.249, 18.299], [6.58, 5.323, 15.527], [5.938, 4.668, 21.49], [5.309, 1.519, 17.818], [7.408, 8.169, 20.105], [7.191, 4.944, 17.384], [2.157, 1.167, 20.098], [9.936, 1.168, 19.912], [9.896, 2.918, 21.867], [7.083, 9.919, 21.918], [2.155, 4.671, 20.093], [3.272, 9.916, 20.382], [4.641, 9.919, 21.855], [9.928, 1.35, 17.838], [4.907, 9.92, 14.803], [0.692, 1.166, 21.493], [9.936, 4.671, 19.913], [5.934, 8.168, 21.491], [5.057, 1.033, 15.879], [0.692, 4.667, 21.494], [1.686, 4.565, 16.508], [0.69, 8.165, 21.497], [1.266, 0.552, 17.01], [1.838, 6.413, 21.917], [9.087, 9.879, 18.186], [1.839, 2.92, 21.91], [4.708, 0.569, 12.908], [3.538, 2.45, 17.907], [4.578, 2.61, 13.078], [3.275, 6.418, 20.385], [8.524, 9.918, 20.394], [4.642, 2.919, 21.854], [10.338, 4.49, 17.771], [7.083, 2.918, 21.914], [8.282, 1.638, 11.709], [6.97, 9.937, 14.563], [8.526, 2.918, 20.393], [9.844, 7.892, 17.772], [3.274, 2.92, 20.38], [6.262, 3.183, 17.666], [6.179, 10.017, 18.03], [9.937, 8.165, 19.912], [4.365, 3.89, 14.523], [2.225, 6.489, 16.714], [7.478, 9.7, 16.452], [4.684, 8.167, 19.902], [8.383, 1.073, 16.334], [5.041, 5.48, 14.786], [8.192, 3.116, 14.455], [3.833, 6.465, 15.542], [0.78, 2.035, 13.631], [1.054, 1.365, 12.051], [9.21, 5.082, 16.135], [6.634, 9.222, 9.063], [8.102, 8.329, 14.032]]}, "run_times": ["melt and quench of 2 cells with the learned potential PET-MAD, 64 runs (153 atoms): 1,897 to 5,195 s each on 4 vCPUs (AMD EPYC, Intel Xeon).", "r²SCAN relaxation, 127 runs (153 atoms): 91 to 842 s each on 16 vCPUs (AMD EPYC, Intel Xeon).", "HSE06 single point, 4 runs (153 atoms): 380 to 517 s each on 16 vCPUs (AMD EPYC)."]}